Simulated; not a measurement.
{"formula": "Ba3PbCl8", "space_group": "I4/mmm", "property": "spin–orbit splittings at the band edges", "method": {"name": "r²SCAN with spin–orbit coupling", "program": "dft", "known_error": "In our tests on 11 semiconductors with no atom heavier than tellurium, r²SCAN's split-off energies were typically 5% under the measured ones (in Carrier and Wei, arXiv:cond-mat/0403409), while its gaps are usually too narrow, and its spin splittings have had only one test against measurement (Sakano et al., arXiv:1205.3005)."}, "notes": ["The bands, and so the gap, were made self-consistent with spin–orbit coupling, with no atom moved.", "The crystal has an inversion, which with time reversal keeps every level twofold, so no band's spins are split.", "The ground state's gap with the coupling is from another run, whose band edges were sought in another way.", "Coordinates of k are in the reciprocal axes of the conventional cell.", "The remaining notes are on the crystal's structure and ground state.", "Without spin–orbit coupling, the gap in r²SCAN+rVV10 of a halide of Tl or Pb is typically about 10% too narrow.", "With spin–orbit coupling a gap in r²SCAN+rVV10 is usually too narrow, so it needn't be nearer the real one than the gap without."], "structure": {"cell": {"a": 7.208, "c": 14.403}, "sites": [["Ba", "2a", 0, 0, 0], ["Ba", "4d", 0, 0.5, 0.25], ["Pb", "2b", 0, 0, 0.5], ["Cl", "16m", 0.2442, 0.2442, 0.3776]], "relaxed_in": "r²SCAN+rVV10", "starting_structure": "a calculated one, made by putting other elements into a structure from the Materials Project or the Crystallography Open Database and relaxing it with the learned potential PET-OMat"}, "values": {"r²SCAN_gap_without_the_coupling_eV": 4.87, "r²SCAN_gap_with_the_coupling_eV": 4.02, "valence_top_at": "zone-boundary point k = (0.5, 0.5, 0.5)", "conduction_bottom_at": "near k = (0, 0, 0.67)", "valence_spin_splitting_meV": 0, "valence_spin_splitting_coefficient_α_eV_Å": 0, "conduction_spin_splitting_meV": 0, "conduction_spin_splitting_coefficient_α_eV_Å": 0}, "ground_state": {"method": "r²SCAN+rVV10", "program": "dft", "energy_above_hull_meV_per_atom": 26, "magnetic_order": "none"}, "notes_on_the_results": {"notes": ["Without the coupling, the conduction edge at the zone-boundary point k = (0.5, 0, 0.5) has three levels within 732 meV. With it, the second pair of levels there lies 1.36 eV higher than the first, and the third 1.85 eV higher. The closest fit to one threefold level has a split-off energy of 1.52 eV. That doesn't count as a value, since levels so far apart may be unrelated, and fit by chance.", "Without the coupling, the valence edge isn't a threefold level that lies clear of the other bands, so it gets no split-off energy."]}, "run_times": {"this_property": ["r²SCAN single point, 2 runs (12 atoms): 8 s (32 k-points) and 13 s (5×5×5 k-mesh) on 4 vCPUs (Intel Xeon).", "r²SCAN single point with band energies, 2 runs (12 atoms, 32 k-points): 14 s (bands at 5 k-points) and 19 s (bands at 42 k-points) on 4 vCPUs (Intel Xeon).", "r²SCAN single point with band energies (12 atoms, 32 k-points, bands at 54 k-points): 6 s on 16 vCPUs (Intel Xeon).", "r²SCAN+SOC single point with band energies (12 atoms, 32 k-points, with a search for the band edges over many further k-points): 26 s on 16 vCPUs (Intel Xeon).", "Together these used 12 vCPU-minutes."]}}